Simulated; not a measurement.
{"formula": "Te5Br2", "space_group": "C2/c", "property": "Bader charges", "method": {"name": "r²SCAN+rVV10, with Bader's analysis of the density", "program": "our DFT code", "known_error": "In our tests on over 100 crystals, our DFT code's and VASP's mean charges of an element differed by 0.01 e in the median, and by about 0.3 e at most, in perchlorates, where our DFT code's match a calculation with all the electrons."}, "notes": ["Sites are numbered by element in the order of the structure's list, and are given only where an element's atoms differ by 0.05 e or more.", "A Bader charge is not an oxidation state: in a salt it's usually smaller, and in an alloy it also counts how the atoms share the space.", "Our own script averages the atoms' charges, and gives any maximum of the density on a bond between two like atoms of a non-metal or metalloid to those atoms.", "The values leave out spin–orbit coupling.", "The remaining notes are on the crystal's structure and ground state.", "Without spin–orbit coupling, a narrow gap in r²SCAN+rVV10 of a compound of Sb, Te, Hg or Tl can be too wide as well as too narrow."], "caution": "The crystal's structure or ground state is in some doubt; see the notes after the results.", "values": {"mean_charges_e": {"Te": 0.2, "Br": -0.49}, "charges_of_unlike_sites_e": {"Te1": 0.14, "Te2": 0.12, "Te3": 0.31}, "mean_basin_volumes_Å3": {"Te": 34.2, "Br": 34.8}}, "structure": {"cell": {"a": 16.212, "b": 7.852, "c": 7.914, "beta": 106.91}, "sites": [["Te", "4e", 0, 0.1819, 0.25], ["Te", "8f", 0.1163, 0.0864, 0.757], ["Te", "8f", 0.2431, 0.0097, 0.0877], ["Br", "8f", 0.1155, 0.4503, 0.0755]], "relaxed_in": "r²SCAN+rVV10", "starting_structure": "a calculated one from the Alexandria database"}, "ground_state": {"method": "r²SCAN+rVV10", "program": "our DFT code", "energy_above_hull_meV_per_atom": 62, "magnetic_order": "none"}, "notes_on_the_results": {"notes": ["The remaining notes are on the crystal's structure and ground state.", "The crystal's relaxation moved far from the starting structure."]}, "run_times": {"this_property": ["Our DFT code, r²SCAN+rVV10 single point with Bader charges (14 atoms, 96 k-points): 18 s on 16 vCPUs (Intel Xeon)."]}}